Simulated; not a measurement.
{"formula": "BaRh(PO4)2", "space_group": "C2/m", "property": "electric field gradients and quadrupole couplings", "method": {"name": "r²SCAN", "program": "dft", "known_error": "In our tests on 74 crystals, none a known magnet or with a U, 83 quadrupole couplings lay typically 10% from the measured ones, but small ones can be far off, and in four salts with nearly degenerate d orbitals Fe's Mössbauer splittings were mostly 1.6 to 3 times too large."}, "notes": ["The gradients are for atoms at rest. Vzz is the tensor's principal value of largest size. A coupling is the size of eQVzz/h, for the isotope's tabulated quadrupole moment Q (Stone, IAEA, INDC(NDS)-0833, 2021). A site's number counts its element's sites in the structure's order.", "The gradients are those of the magnetic state, whose order, uneven filling of the orbitals or slight distortion can give a site a gradient or an asymmetry that the structure's symmetry forbids. Where it makes a site's atoms differ, the largest is given. An NQR line leaves out the hyperfine field of that order, which would split it.", "The remaining notes are on the crystal's structure and ground state.", "Without a U, r²SCAN can turn an insulating oxide or halide with moments into a metal.", "r²SCAN can give a metal moments that are too large, or that the real one lacks, and can choose the wrong order."], "caution": "Some of these results are doubtful; see the notes after them.", "structure": {"cell": {"a": 8.052, "b": 5.207, "c": 7.771, "beta": 95.46}, "sites": [["Ba", "2a", 0, 0, 0], ["Rh", "2c", 0, 0, 0.5], ["P", "4i", 0.3729, 0, 0.699], ["O", "4i", 0.2424, 0, 0.5419], ["O", "4i", 0.3135, 0, 0.8779], ["O", "8j", 0.0149, 0.258, 0.3136]], "relaxed_in": "r²SCAN", "starting_structure": "a calculated one from the Alexandria database"}, "values": {"sites": {"Ba": {"Vzz_1e21_V_per_m2": -14.2, "asymmetry": 0.18, "isotope": "137Ba", "quadrupole_coupling_size_MHz": 80.8, "highest_NQR_line_MHz": 40.6}, "Rh": {"Vzz_1e21_V_per_m2": -7.61, "asymmetry": 0.5}, "P": {"Vzz_1e21_V_per_m2": -2.41, "asymmetry": 0.04}, "O1": {"Vzz_1e21_V_per_m2": 11.2, "asymmetry": 0.2, "Vzz_axis": "at 20° to its shortest bond (to P)", "isotope": "17O", "quadrupole_coupling_size_MHz": 6.94, "highest_NQR_line_MHz": 2.07}, "O2": {"Vzz_1e21_V_per_m2": 7.65, "asymmetry": 0.07, "Vzz_axis": "towards a neighbouring P", "isotope": "17O", "quadrupole_coupling_size_MHz": 4.74, "highest_NQR_line_MHz": 1.42}, "O3": {"Vzz_1e21_V_per_m2": 10.7, "asymmetry": 0.46, "Vzz_axis": "at 23° to its shortest bond (to P)", "isotope": "17O", "quadrupole_coupling_size_MHz": 6.65, "highest_NQR_line_MHz": 1.92}}}, "ground_state": {"method": "r²SCAN", "program": "dft", "energy_above_hull_meV_per_atom": 18, "magnetic_order": "ferromagnetic", "kind_of_order_is_decided_in_this_method": false}, "notes_on_the_results": {"notes": ["By Löwdin's projections, O1's p orbital along the axis of Vzz holds 1.50 electrons, and the two across it 1.75 each on average; O2's p orbital along the axis of Vzz holds 1.56 electrons, and the two across it 1.75 each on average; O3's p orbital along the axis of Vzz holds 1.50 electrons, and the two across it 1.76 each on average. These counts move charge from anions to cations, so they compare only between sites with like neighbours, and to about 0.03 electron. In our tests such counts followed large changes of a gradient, but not always those of about 10%.", "At Ba, Rh and P, a coarser mesh of k-points may change the gradient by up to a quarter, or by 0.04 × 10²¹ V/m² where it is small.", "The remaining notes are on the crystal's structure and ground state.", "The magnetic order is undecided, since the lowest states are too close to rank with confidence.", "The ground state's Fermi level lies about 0.5 eV below a gap of about 1.5 eV, with 1 hole between them for every 12 atoms.", "The ground state leaves out spin–orbit coupling, which is strong on Rh, and can change or remove the moments, and with them the order and any gap."]}, "run_times": {"this_property": ["r²SCAN single point with electric field gradients, 2 runs (12 atoms, spin-polarised): 24 s (576 k-points) and 51 s (1,152 k-points) on 16 vCPUs (AMD EPYC).", "r²SCAN single point (12 atoms, 576 k-points, spin-polarised): 50 s on 16 vCPUs (AMD EPYC).", "Together these used 33 vCPU-minutes."]}}